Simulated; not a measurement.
{"formula": "BiSnSbO6", "space_group": "P312", "property": "point defect", "of": {"defect": "N on O's site"}, "method": {"name": "r²SCAN supercell at one k-point, searched from several starting structures in PBEsol, corrected for its size, and set against HSE06's band edges", "program": "VASP 6.6.1, with our DFT code for the band edges and the permittivity, and pydefect 0.10.1 for the correction", "known_error": "Twenty-four acceptors' levels were 0.26 eV from measured ones on average, and mostly too deep; formation energies were 0.5 eV off for Schottky and Frenkel pairs, nearly all in halides, and a like calculation of neutral oxygen vacancies was 0.8 eV off."}, "notes": ["Charges from +1 to −1 were calculated, in a supercell of 72 atoms whose images lie 9.9 Å apart. There, at one mean-value k-point, away from Γ, VASP relaxed ten defect structures with PBEsol, and then, with r²SCAN, the best at each charge that the defect held. A relaxation stops, often at its first step in the second functional, once it is predicted to gain under 4 meV more in the first or 8 meV in the second, and that gain is counted. One that runs out of steps may have up to 50 meV left. The size correction (after Kumagai and Oba) uses a static permittivity of 23 to 25 by axis.", "N₂ and O₂ are taken as no richer than at 1000 K and 1 bar, and all else is at 0 K.", "Only the nearest neighbours are listed, so longer bonds may be left out. In such a compound of Bi, HSE06's gap may be too wide as well as too narrow, and the levels' depths err with it. The edges' error also passes into the formation energies of charged states, and of those with a shallow or localised carrier.", "The remaining notes are on the crystal's structure and ground state.", "With spin–orbit coupling a gap in r²SCAN is usually too narrow, so it needn't be nearer the real one than the gap without."], "caution": "Some of these results are doubtful; see the notes after them.", "structure": {"cell": {"a": 5.357, "c": 4.965}, "sites": [["Bi", "1a", 0, 0, 0], ["Sn", "1d", "1/3", "2/3", 0.5], ["Sb", "1f", "2/3", "1/3", 0.5], ["O", "6l", 0.3697, 0.01, 0.2791]], "relaxed_in": "r²SCAN", "starting_structure": "a calculated one, made by putting other elements into a structure from the Materials Project or the Crystallography Open Database and relaxing it with the learned potential PET-OMat"}, "values": {"host_band_gap_eV": 3.45, "stable_charges": [0, -1], "transition_levels": [{"charges": "0/-1", "above_valence_band_eV": 1.2, "below_conduction_band_eV": 2.25}], "formation_energy_with_fermi_level_at_valence_band_top_eV": {"0": 3.33, "-1": 4.53}, "formation_energy_with_fermi_level_in_mid_gap_eV": 2.8, "growth_for_these_energies": {"favours_the_defect": "most", "chemical_potentials_from_elements_at_0_K_eV": {"N": -1.03, "O": -2.2}, "in_equilibrium_with": ["the phases into which the crystal would decompose, in its place", "N₂ gas at 1000 K and 1 bar", "solid SnO₂ from the Materials Project", "solid BiSbO₄ from the Materials Project", "solid Sb₂O₃ from the Materials Project", "solid Bi₂Sn₂O₇ from OQMD"]}, "unpaired_electrons": {"0": 1, "-1": 0}, "capture_of_a_carrier": {"charge_before": 0, "captures": "electron", "zero_phonon_line_eV": 2.25, "relaxation_energy_eV": 1.06, "mean_phonon_energy_meV": 45, "huang_rhys_factor": 23.7, "classical_barrier_to_nonradiative_capture_eV": 0.33, "emission_peak_if_radiative_eV": 1.19, "emission_width_at_300_K_eV": 0.61}}, "ground_state": {"method": "r²SCAN", "program": "our DFT code", "energy_above_hull_meV_per_atom": 30, "magnetic_order": "none"}, "notes_on_the_results": {"notes": ["Aligned by the mean electrostatic potential, HSE06's valence-band top lies 0.48 eV below r²SCAN's, and its conduction-band bottom 0.21 eV above r²SCAN's, whose gap is 2.76 eV with the supercell's settings. These values leave out spin–orbit coupling, which narrows the ground state's gap by 0.39 eV. Unless it is said below, a deep level stays put while those edges move, so its depth changes by that edge's shift.", "At a charge of −1, it has 1 Sb at 1.99 Å, 1 Sn at 2.05 Å and 1 Bi at 2.21 Å, where O had 1 Sb at 1.99 Å, 1 Sn at 2.07 Å and 1 Bi at 2.40 Å. At a charge of 0, with one unpaired electron and 77% of the atoms' spin on one N, it has 1 Sb at 2.07 Å, 1 Sn at 2.12 Å and 1 Bi at 2.38 Å, where O had 1 Sb at 1.99 Å, 1 Sn at 2.07 Å and 1 Bi at 2.40 Å.", "These energies put the crystal 30 meV per atom above its competing phases of other formulas, which is within the functional's error, so it is taken as level with them, which narrows the chemical potentials' range or fixes them.", "At a charge of 0 the defect can capture an electron from the conduction-band bottom, which frees 2.25 eV. The atoms then move, by 3.8 amu^½ Å in mass-weighted distance, and give 1.06 eV to phonons, so the emission peaks at 1.19 eV. Of that relaxation, 0.33 eV is the correction for the cell's size, mostly for the ions' polarisation beyond it. The motion and its forces are only those within the cell. By the forces that set off that motion, the phonons' mean energy is 45 meV, and so the Huang–Rhys factor is 24. That makes the band 0.51 eV wide at half its height in the cold, and 0.61 eV at 300 K. The two states' parabolas cross 0.33 eV up, which is the classical barrier to capture without light. Any error in HSE06's gap passes into these energies. Stiff modes rule the phonons' mean energy, so the Huang–Rhys factor is a lower bound. In our tests in GaN, this method's emission peaks were 0.15 to 0.9 eV too low.", "These further numbers aren't settled. A state at a charge of +1 isn't counted, since a carrier is too loosely held for this method to be trusted on its energy. If it is counted, then by r²SCAN's own states, at +1, 0 and −1, (+1/0) lies 0.01 eV above the valence-band top. A carrier in a wide orbital is counted from its band edge there, and moves with it from r²SCAN to HSE06. The energy of so spread a hole depends on the cell. At its one k-point, the perfect crystal's highest filled level lies 0.16 eV below the valence-band top.", "Another form of this crystal is 1 meV per atom lower, so this one may be unstable to a distortion that this supercell can't hold.", "The remaining notes are on the crystal's structure and ground state.", "Without spin–orbit coupling, a wide gap in r²SCAN of an oxide of Bi is typically within about 10% of the measured edge of absorption."]}, "run_times": {"this_property": ["Our DFT code, r²SCAN single point (9 atoms, 96 k-points): 7 s on 4 vCPUs (AMD EPYC).", "Our DFT code, HSE06 single point with band energies (9 atoms, 96 k-points, bands at 2 k-points): 46 s on 16 vCPUs (Intel Xeon).", "Our DFT code, r²SCAN single point with band energies (9 atoms, 150 k-points, bands at 4 k-points): 14 s on 4 vCPUs (Intel Xeon).", "Our DFT code, r²SCAN DFPT Γ-point phonons, permittivity and Born charges with their ground state (9 atoms, 96 k-points, further k-points of its own for the field's response): 39 s on 16 vCPUs (Intel Xeon).", "pydefect, finite-size charge corrections, 11 runs: 2 to 3 s each on 4 vCPUs, summing to 28 s.", "Its runs, timed or not, include those on the perfect crystal, and any on an element, but not those behind its hull of competing phases."]}}